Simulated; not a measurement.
{"material": "amorphous Sc₁O₁.₂₉N₀.₁₄ on Si", "family": "amorphous insulators on silicon, germanium and other cubic channels", "design": {"channel": "Si", "host": "Sc", "guest": null, "share": 0.3, "nitrogen": 0.1}, "what": "one periodic stack of amorphous Sc₁O₁.₂₉N₀.₁₄ and Si(001), with two interfaces", "formula": "Sc49N9O76Si88", "method": "A stack is periodic, with two abrupt interfaces on Si(001), and has no native oxide, interlayer, hydrogen or fixed charge. The insulator has just enough extra anions to take the electrons of the faces' cut bonds. The insulator was melted and quenched between the faces by the learned potential PET-MAD, with every mass set to 25 u, under restraints that keep the channel whole, its back bonds free of anions, the anions apart and the film unpolarised. Then r²SCAN relaxed it for up to about eight steps at one k-point, with the channel's inner planes held, and lined up the two sides by the potentials at their atoms. The insulator's edges are medians over 6 cells of the glass alone, which PET-MAD quenched and r²SCAN relaxed. They are from PBE0 with 1/ε∞ of exact exchange, in one snapshot of PET-MAD's zero-point and 300 K vibrations. The channel's edges are HSE06's at r²SCAN's lattice, with the valence edge raised as spin–orbit coupling raises r²SCAN's. The code is our DFT code, but for the channel's lattice and spin–orbit shift and the glass's ε∞, which are VASP's.", "check_against_measurements": {"summary": "This method failed its check, against internal photoemission from one group on 12 channels and photoemission from seven groups on silicon. Between channels, a change in the insulator's conduction edge over the channel's valence edge was 0.68 eV off (root mean square), where 0.5 was allowed and predicting no change gives 0.70. A change of insulator was 0.69 eV off for electrons, against 0.64, and 0.87 for holes, against 0.92. Without silica, both were about twice as far off as predicting no change. Against internal photoemission, the conduction edges of insulators other than silica lay 0.5 eV too low on silicon, on average, and 0.5 eV too high on germanium. Barriers for holes were 0.7 eV too high on average, and Al₂O₃'s and HfO₂'s on silicon 0.9 to 2.3 eV too high. Nine of the alloy channels weren't compared, SiGe among them. The channel's gap, which the barrier for electrons subtracts, is unchecked, as are the density, the permittivity and the bonds.", "properties": {}}, "caveats": ["The potential feels no long-range field, and it sets where the ions near the interface end up, and so the interface's dipole. Melting eight pairs again in r²SCAN moved their mean barriers by up to 0.7 eV, and the standard errors leave that out.", "A stack has a gap if r²SCAN gives it over 0.3 eV at its one k-point. The others are averaged in, and the mean is unsound if they are the majority.", "By our own rule, a cell is partly crystallised if its cations' strongest Bragg peak is over half a perfect crystal's. Glassy ones have 0.15 to 0.4 of it, and some lie between.", "The hybrid's gaps of these glasses can miss those of real films by about 2 eV either way. Silica's is 9.9 eV against a measured 8.9 (Afanas'ev and Stesmans, 2000)."], "against_photoemission": "This very pair wasn't compared. In the check's Sc₂O₃ on Si, the insulator's conduction edge over the channel's valence edge is 0.33 eV below one group's measured value, and the barrier for holes is 0.51 eV above what follows from that group's gap of the insulator. Nitrogen moves the valence edge, and this design may miss by another amount.", "this_stack": {"electron_barrier_ev": 1.313, "hole_barrier_ev": 2.625, "r2scan_gap_at_one_k_point_ev": 1.004}, "mean_of_all_stacks": {"electron_barrier_ev": 1.734, "hole_barrier_ev": 2.204, "percent_with_a_gap": 80.0}, "partly_crystallised": false, "strongest_bragg_peak_of_the_cations": 0.265, "mean_atom_of_the_channel_faces": {"bonds_to_insulator_anions": 2.0, "bonds_to_insulator_cations": 0.0, "bonds_along_the_face": 0.0, "share_with_under_four_bonds": 0.0}, "largest_force_left_ev_angstrom": 0.022, "quench_ps": 13.8, "structure_from_learned_potential": {"lattice_angstrom": [[10.88, 0.0, 0.0], [0.0, 10.88, 0.0], [0.0, 0.0, 30.28]], "sites_fractional": [["Si", 0.9783, 0.9849, 0.4481], ["Si", 0.281, 0.2705, 0.4521], ["Si", 0.0282, 0.5246, 0.4486], ["Si", 0.2205, 0.7473, 0.453], ["Si", 0.54, 0.01, 0.4558], ["Si", 0.741, 0.2331, 0.4623], ["Si", 0.4774, 0.4866, 0.4499], ["Si", 0.7736, 0.7734, 0.4461], ["Si", 0.135, 0.3765, 0.4062], ["Si", 0.387, 0.1203, 0.4101], ["Si", 0.1209, 0.8798, 0.4033], ["Si", 0.3716, 0.6362, 0.408], ["Si", 0.631, 0.3735, 0.4111], ["Si", 0.874, 0.136, 0.4078], ["Si", 0.6312, 0.8797, 0.4023], ["Si", 0.8806, 0.625, 0.4044], ["Si", 0.0036, 0.2535, 0.3615], ["Si", 0.2547, 0.0044, 0.3617], ["Si", 0.0008, 0.7511, 0.3584], ["Si", 0.2539, 0.505, 0.3602], ["Si", 0.5048, 0.2501, 0.3624], ["Si", 0.7557, 0.0079, 0.3593], ["Si", 0.5008, 0.752, 0.3606], ["Si", 0.749, 0.4989, 0.3619], ["Si", 0.125, 0.125, 0.3144], ["Si", 0.375, 0.375, 0.3144], ["Si", 0.125, 0.625, 0.3144], ["Si", 0.375, 0.875, 0.3144], ["Si", 0.625, 0.125, 0.3144], ["Si", 0.875, 0.375, 0.3144], ["Si", 0.625, 0.625, 0.3144], ["Si", 0.875, 0.875, 0.3144], ["Si", 0.0, 0.0, 0.2695], ["Si", 0.25, 0.25, 0.2695], ["Si", 0.0, 0.5, 0.2695], ["Si", 0.25, 0.75, 0.2695], ["Si", 0.5, 0.0, 0.2695], ["Si", 0.75, 0.25, 0.2695], ["Si", 0.5, 0.5, 0.2695], ["Si", 0.75, 0.75, 0.2695], ["Si", 0.125, 0.375, 0.2246], ["Si", 0.375, 0.125, 0.2246], ["Si", 0.125, 0.875, 0.2246], ["Si", 0.375, 0.625, 0.2246], ["Si", 0.625, 0.375, 0.2246], ["Si", 0.875, 0.125, 0.2246], ["Si", 0.625, 0.875, 0.2246], ["Si", 0.875, 0.625, 0.2246], ["Si", 0.0, 0.25, 0.1796], ["Si", 0.25, 0.0, 0.1796], ["Si", 0.0, 0.75, 0.1796], ["Si", 0.25, 0.5, 0.1796], ["Si", 0.5, 0.25, 0.1796], ["Si", 0.75, 0.0, 0.1796], ["Si", 0.5, 0.75, 0.1796], ["Si", 0.75, 0.5, 0.1796], ["Si", 0.125, 0.125, 0.1347], ["Si", 0.375, 0.375, 0.1347], ["Si", 0.125, 0.625, 0.1347], ["Si", 0.375, 0.875, 0.1347], ["Si", 0.625, 0.125, 0.1347], ["Si", 0.875, 0.375, 0.1347], ["Si", 0.625, 0.625, 0.1347], ["Si", 0.875, 0.875, 0.1347], ["Si", 0.0045, 0.9956, 0.0901], ["Si", 0.2484, 0.2497, 0.0898], ["Si", 0.0005, 0.4976, 0.0873], ["Si", 0.2515, 0.7474, 0.0886], ["Si", 0.5039, 0.9948, 0.0872], ["Si", 0.7541, 0.2467, 0.0891], ["Si", 0.5019, 0.4961, 0.0919], ["Si", 0.7461, 0.7557, 0.0877], ["Si", 0.1195, 0.3611, 0.0412], ["Si", 0.3799, 0.129, 0.0459], ["Si", 0.1303, 0.875, 0.0429], ["Si", 0.371, 0.6083, 0.0468], ["Si", 0.6264, 0.3744, 0.0463], ["Si", 0.8786, 0.1154, 0.0449], ["Si", 0.6196, 0.8706, 0.0361], ["Si", 0.8814, 0.6367, 0.0444], ["Si", 0.0197, 0.2081, 0.9947], ["Si", 0.2424, 0.0219, 0.0013], ["Si", 0.9887, 0.777, 0.995], ["Si", 0.2695, 0.4623, 0.9999], ["Si", 0.487, 0.2661, 0.9991], ["Si", 0.7799, 0.98, 0.9952], ["Si", 0.504, 0.7022, 0.9973], ["Si", 0.7347, 0.524, 0.0054], ["O", 0.7646, 0.535, 0.5593], ["Sc", 0.7127, 0.1079, 0.79], ["Sc", 0.0486, 0.931, 0.5489], ["O", 0.0853, 0.3737, 0.6615], ["O", 0.4585, 0.7416, 0.8623], ["O", 0.7598, 0.5723, 0.6452], ["O", 0.0928, 0.0698, 0.589], ["O", 0.248, 0.5842, 0.8517], ["O", 0.8849, 0.0931, 0.6572], ["O", 0.956, 0.921, 0.7658], ["O", 0.0022, 0.5786, 0.6064], ["O", 0.789, 0.4291, 0.7985], ["O", 0.9708, 0.5068, 0.872], ["O", 0.6729, 0.0425, 0.5821], ["O", 0.2346, 0.5885, 0.6584], ["N", 0.6652, 0.7835, 0.5848], ["Sc", 0.6217, 0.0877, 0.8942], ["O", 0.7133, 0.7365, 0.4939], ["O", 0.6484, 0.9458, 0.7722], ["Sc", 0.8077, 0.8072, 0.7787], ["Sc", 0.8408, 0.6902, 0.5904], ["N", 0.622, 0.8685, 0.9094], ["O", 0.2401, 0.808, 0.5021], ["Sc", 0.5014, 0.9308, 0.6175], ["O", 0.6455, 0.9254, 0.6665], ["Sc", 0.9354, 0.5704, 0.9309], ["Sc", 0.6322, 0.4474, 0.6221], ["O", 0.3868, 0.2338, 0.6815], ["O", 0.999, 0.9816, 0.8827], ["O", 0.0051, 0.5987, 0.7009], ["O", 0.1408, 0.8213, 0.5973], ["Sc", 0.6021, 0.6664, 0.9053], ["O", 0.6182, 0.2697, 0.651], ["Sc", 0.7052, 0.2211, 0.5707], ["O", 0.8762, 0.7925, 0.6476], ["O", 0.4609, 0.0104, 0.8668], ["Sc", 0.0812, 0.7733, 0.756], ["Sc", 0.2322, 0.9781, 0.6364], ["O", 0.5133, 0.4854, 0.6726], ["O", 0.2154, 0.0911, 0.852], ["Sc", 0.9026, 0.3973, 0.5441], ["O", 0.057, 0.7054, 0.9536], ["O", 0.2096, 0.511, 0.9548], ["O", 0.7553, 0.066, 0.95], ["Sc", 0.0632, 0.7232, 0.6522], ["O", 0.6846, 0.7271, 0.8204], ["Sc", 0.075, 0.5533, 0.8207], ["O", 0.976, 0.4752, 0.4944], ["Sc", 0.5734, 0.87, 0.8345], ["O", 0.1, 0.8615, 0.6943], ["O", 0.2465, 0.8253, 0.8886], ["O", 0.6309, 0.5086, 0.8664], ["Sc", 0.8943, 0.1383, 0.8856], ["O", 0.449, 0.8062, 0.7801], ["O", 0.8815, 0.8814, 0.564], ["O", 0.5114, 0.5431, 0.4988], ["N", 0.4255, 0.7042, 0.949], ["Sc", 0.7557, 0.2266, 0.6935], ["O", 0.2135, 0.6238, 0.7679], ["Sc", 0.6081, 0.3745, 0.8232], ["O", 0.6267, 0.6125, 0.9821], ["N", 0.3597, 0.0697, 0.5962], ["Sc", 0.7924, 0.9519, 0.6253], ["O", 0.2384, 0.2133, 0.4981], ["Sc", 0.494, 0.3477, 0.7154], ["Sc", 0.3033, 0.7573, 0.823], ["O", 0.7579, 0.0125, 0.8543], ["O", 0.3837, 0.9521, 0.6753], ["O", 0.1262, 0.6327, 0.4617], ["Sc", 0.948, 0.2792, 0.772], ["Sc", 0.2607, 0.1768, 0.7233], ["O", 0.8493, 0.138, 0.7429], ["Sc", 0.696, 0.7342, 0.6739], ["O", 0.0697, 0.3166, 0.5745], ["O", 0.0518, 0.4315, 0.7708], ["O", 0.3075, 0.9776, 0.9555], ["O", 0.5348, 0.9334, 0.5016], ["Sc", 0.3376, 0.464, 0.7989], ["O", 0.5526, 0.3223, 0.571], ["Sc", 0.3906, 0.1427, 0.826], ["Sc", 0.8684, 0.5423, 0.7484], ["Sc", 0.4168, 0.6335, 0.6494], ["O", 0.8086, 0.4517, 0.9655], ["O", 0.6298, 0.2445, 0.7441], ["O", 0.8677, 0.8851, 0.4635], ["Sc", 0.4823, 0.9304, 0.7288], ["O", 0.5889, 0.1838, 0.8315], ["Sc", 0.0727, 0.0303, 0.8128], ["Sc", 0.75, 0.2708, 0.9546], ["O", 0.9463, 0.2349, 0.9485], ["Sc", 0.2571, 0.6512, 0.9178], ["O", 0.1746, 0.8708, 0.7994], ["O", 0.7433, 0.2474, 0.8933], ["Sc", 0.1737, 0.9881, 0.9034], ["N", 0.8804, 0.8745, 0.9756], ["O", 0.093, 0.1447, 0.7577], ["O", 0.4005, 0.3278, 0.8314], ["Sc", 0.019, 0.21, 0.6287], ["O", 0.8576, 0.3753, 0.7095], ["N", 0.8044, 0.6759, 0.905], ["Sc", 0.5665, 0.663, 0.7602], ["O", 0.1401, 0.1112, 0.6734], ["O", 0.3797, 0.0808, 0.7625], ["O", 0.5098, 0.4889, 0.7745], ["Sc", 0.1623, 0.4908, 0.715], ["Sc", 0.6997, 0.9011, 0.5338], ["O", 0.3783, 0.3814, 0.4708], ["O", 0.505, 0.5566, 0.5898], ["Sc", 0.4302, 0.8721, 0.9162], ["Sc", 0.4122, 0.4408, 0.5469], ["O", 0.6362, 0.123, 0.4682], ["Sc", 0.1666, 0.4581, 0.6043], ["O", 0.5134, 0.7272, 0.6976], ["N", 0.7924, 0.2682, 0.5137], ["O", 0.8409, 0.3231, 0.6114], ["Sc", 0.4426, 0.2247, 0.62], ["O", 0.2954, 0.3714, 0.7422], ["O", 0.3931, 0.7837, 0.6073], ["O", 0.0423, 0.023, 0.494], ["O", 0.3102, 0.3314, 0.5902], ["O", 0.9454, 0.1824, 0.8268], ["Sc", 0.8115, 0.8631, 0.9079], ["Sc", 0.8018, 0.5785, 0.8451], ["Sc", 0.6224, 0.6353, 0.5412], ["Sc", 0.9968, 0.0308, 0.7122], ["N", 0.9428, 0.6692, 0.7956], ["O", 0.3802, 0.3655, 0.9862], ["O", 0.2647, 0.5561, 0.5588], ["O", 0.1301, 0.1095, 0.979], ["Sc", 0.9149, 0.4661, 0.6534], ["Sc", 0.2217, 0.1836, 0.5599], ["O", 0.5616, 0.2154, 0.9563], ["Sc", 0.2732, 0.736, 0.5612], ["N", 0.7413, 0.6814, 0.7352]]}, "structure_after_r2scan": {"lattice_angstrom": [[10.88, 0.0, 0.0], [0.0, 10.88, 0.0], [0.0, 0.0, 30.28]], "sites_fractional": [["Si", 0.9857, 0.984, 0.4468], ["Si", 0.2753, 0.2746, 0.4507], ["Si", 0.0252, 0.528, 0.4478], ["Si", 0.2273, 0.7401, 0.4486], ["Si", 0.5334, 0.0131, 0.4535], ["Si", 0.7374, 0.2326, 0.4622], ["Si", 0.4746, 0.4877, 0.4468], ["Si", 0.7738, 0.78, 0.446], ["Si", 0.1298, 0.3782, 0.4056], ["Si", 0.3828, 0.124, 0.4099], ["Si", 0.1249, 0.878, 0.4023], ["Si", 0.3724, 0.6328, 0.404], ["Si", 0.6299, 0.3729, 0.411], ["Si", 0.8757, 0.1365, 0.409], ["Si", 0.6292, 0.8817, 0.4021], ["Si", 0.8769, 0.6277, 0.4047], ["Si", 0.0019, 0.2528, 0.361], ["Si", 0.2554, 0.0048, 0.3608], ["Si", 0.0003, 0.7511, 0.3582], ["Si", 0.2514, 0.5023, 0.3589], ["Si", 0.5039, 0.2504, 0.362], ["Si", 0.7566, 0.0085, 0.3596], ["Si", 0.5024, 0.7528, 0.3593], ["Si", 0.7488, 0.4988, 0.3617], ["Si", 0.125, 0.125, 0.3144], ["Si", 0.375, 0.375, 0.3144], ["Si", 0.125, 0.625, 0.3144], ["Si", 0.375, 0.875, 0.3144], ["Si", 0.625, 0.125, 0.3144], ["Si", 0.875, 0.375, 0.3144], ["Si", 0.625, 0.625, 0.3144], ["Si", 0.875, 0.875, 0.3144], ["Si", 0.0, 0.0, 0.2695], ["Si", 0.25, 0.25, 0.2695], ["Si", 0.0, 0.5, 0.2695], ["Si", 0.25, 0.75, 0.2695], ["Si", 0.5, 0.0, 0.2695], ["Si", 0.75, 0.25, 0.2695], ["Si", 0.5, 0.5, 0.2695], ["Si", 0.75, 0.75, 0.2695], ["Si", 0.125, 0.375, 0.2246], ["Si", 0.375, 0.125, 0.2246], ["Si", 0.125, 0.875, 0.2246], ["Si", 0.375, 0.625, 0.2246], ["Si", 0.625, 0.375, 0.2246], ["Si", 0.875, 0.125, 0.2246], ["Si", 0.625, 0.875, 0.2246], ["Si", 0.875, 0.625, 0.2246], ["Si", 0.0, 0.25, 0.1796], ["Si", 0.25, 0.0, 0.1796], ["Si", 0.0, 0.75, 0.1796], ["Si", 0.25, 0.5, 0.1796], ["Si", 0.5, 0.25, 0.1796], ["Si", 0.75, 0.0, 0.1796], ["Si", 0.5, 0.75, 0.1796], ["Si", 0.75, 0.5, 0.1796], ["Si", 0.125, 0.125, 0.1347], ["Si", 0.375, 0.375, 0.1347], ["Si", 0.125, 0.625, 0.1347], ["Si", 0.375, 0.875, 0.1347], ["Si", 0.625, 0.125, 0.1347], ["Si", 0.875, 0.375, 0.1347], ["Si", 0.625, 0.625, 0.1347], ["Si", 0.875, 0.875, 0.1347], ["Si", 0.0041, 0.9955, 0.0898], ["Si", 0.2459, 0.2518, 0.0901], ["Si", 0.9982, 0.4986, 0.0868], ["Si", 0.2497, 0.7479, 0.0885], ["Si", 0.5025, 0.9953, 0.0874], ["Si", 0.7524, 0.2482, 0.0892], ["Si", 0.4989, 0.4984, 0.0916], ["Si", 0.7446, 0.756, 0.0873], ["Si", 0.1173, 0.3629, 0.0406], ["Si", 0.3747, 0.1282, 0.0468], ["Si", 0.1268, 0.8725, 0.0416], ["Si", 0.3659, 0.6079, 0.0462], ["Si", 0.622, 0.3738, 0.0462], ["Si", 0.8747, 0.1155, 0.0451], ["Si", 0.6146, 0.8698, 0.0356], ["Si", 0.8759, 0.6342, 0.0427], ["Si", 0.0142, 0.2103, 0.9957], ["Si", 0.2357, 0.0252, 0.0016], ["Si", 0.9832, 0.7742, 0.9935], ["Si", 0.2682, 0.4617, 0.9986], ["Si", 0.48, 0.2642, 0.0003], ["Si", 0.7768, 0.9775, 0.9961], ["Si", 0.4936, 0.7045, 0.9964], ["Si", 0.7231, 0.5259, 0.0038], ["O", 0.7472, 0.5471, 0.5579], ["Sc", 0.7228, 0.1141, 0.7993], ["Sc", 0.0251, 0.9554, 0.5524], ["O", 0.0686, 0.394, 0.6607], ["O", 0.4427, 0.7552, 0.8599], ["O", 0.7402, 0.5856, 0.6435], ["O", 0.0777, 0.0921, 0.591], ["O", 0.2277, 0.602, 0.8513], ["O", 0.8675, 0.1107, 0.6569], ["O", 0.9357, 0.9425, 0.7657], ["O", 0.9858, 0.5975, 0.6048], ["O", 0.7756, 0.4413, 0.7948], ["O", 0.9494, 0.518, 0.8687], ["O", 0.6492, 0.0526, 0.5827], ["O", 0.215, 0.6054, 0.6574], ["N", 0.6482, 0.7934, 0.5845], ["Sc", 0.6085, 0.0977, 0.8986], ["O", 0.7135, 0.7511, 0.4948], ["O", 0.6352, 0.9672, 0.7744], ["Sc", 0.7878, 0.8241, 0.7769], ["Sc", 0.8219, 0.7078, 0.5877], ["N", 0.6061, 0.8743, 0.9088], ["O", 0.2679, 0.7998, 0.4955], ["Sc", 0.4818, 0.9482, 0.6194], ["O", 0.6277, 0.9383, 0.6669], ["Sc", 0.9136, 0.575, 0.9284], ["Sc", 0.6196, 0.4615, 0.616], ["O", 0.3734, 0.245, 0.684], ["O", 0.9964, 0.0008, 0.8807], ["O", 0.9858, 0.6198, 0.699], ["O", 0.1241, 0.8413, 0.5944], ["Sc", 0.5822, 0.6702, 0.9029], ["O", 0.6159, 0.2686, 0.6415], ["Sc", 0.6849, 0.2303, 0.5726], ["O", 0.8597, 0.8076, 0.6451], ["O", 0.4508, 0.0263, 0.8677], ["Sc", 0.0623, 0.7944, 0.7543], ["Sc", 0.2141, 0.999, 0.6386], ["O", 0.4825, 0.477, 0.6619], ["O", 0.2057, 0.1105, 0.8507], ["Sc", 0.8865, 0.407, 0.5427], ["O", 0.0476, 0.7034, 0.9503], ["O", 0.2111, 0.5121, 0.9531], ["O", 0.7507, 0.0619, 0.9503], ["Sc", 0.0439, 0.7432, 0.6498], ["O", 0.6676, 0.7423, 0.8185], ["Sc", 0.0542, 0.5736, 0.8188], ["O", 0.9679, 0.4813, 0.4933], ["Sc", 0.5598, 0.8846, 0.8347], ["O", 0.0799, 0.8828, 0.6927], ["O", 0.233, 0.8415, 0.888], ["O", 0.6109, 0.52, 0.8597], ["Sc", 0.8828, 0.1478, 0.8886], ["O", 0.4301, 0.8305, 0.7781], ["O", 0.858, 0.9057, 0.5638], ["O", 0.5042, 0.5499, 0.4952], ["N", 0.4124, 0.7107, 0.9481], ["Sc", 0.7264, 0.252, 0.6957], ["O", 0.1906, 0.6437, 0.7675], ["Sc", 0.5894, 0.3869, 0.8139], ["O", 0.6139, 0.6131, 0.9804], ["N", 0.3434, 0.0893, 0.5987], ["Sc", 0.7729, 0.9694, 0.6262], ["O", 0.2306, 0.2251, 0.498], ["Sc", 0.4575, 0.3816, 0.7163], ["Sc", 0.2841, 0.7764, 0.8234], ["O", 0.7464, 0.0167, 0.8577], ["O", 0.3672, 0.9647, 0.6772], ["O", 0.1274, 0.6325, 0.4612], ["Sc", 0.921, 0.3028, 0.7727], ["Sc", 0.2381, 0.2018, 0.7248], ["O", 0.8235, 0.1609, 0.7427], ["Sc", 0.6747, 0.7474, 0.6705], ["O", 0.056, 0.3331, 0.5736], ["O", 0.0294, 0.452, 0.769], ["O", 0.3016, 0.9877, 0.955], ["O", 0.5191, 0.9386, 0.4996], ["Sc", 0.3158, 0.4854, 0.7995], ["O", 0.5345, 0.3372, 0.5673], ["Sc", 0.3815, 0.1595, 0.8268], ["Sc", 0.8495, 0.5617, 0.7453], ["Sc", 0.3974, 0.6413, 0.6431], ["O", 0.7931, 0.4546, 0.9626], ["O", 0.6017, 0.2968, 0.7424], ["O", 0.8759, 0.8849, 0.461], ["Sc", 0.4615, 0.9675, 0.7326], ["O", 0.5849, 0.1995, 0.8306], ["Sc", 0.0576, 0.0474, 0.8133], ["Sc", 0.7432, 0.2692, 0.9602], ["O", 0.9398, 0.2404, 0.9496], ["Sc", 0.2337, 0.6625, 0.9193], ["O", 0.1563, 0.8903, 0.7983], ["O", 0.7318, 0.2488, 0.8985], ["Sc", 0.1674, 0.0086, 0.9034], ["N", 0.8757, 0.8729, 0.9744], ["O", 0.0706, 0.1669, 0.7591], ["O", 0.3898, 0.3442, 0.8262], ["Sc", 0.0004, 0.2313, 0.6289], ["O", 0.8406, 0.3937, 0.7074], ["N", 0.7829, 0.6815, 0.9031], ["Sc", 0.5441, 0.6868, 0.7571], ["O", 0.1224, 0.1336, 0.6753], ["O", 0.3609, 0.1028, 0.7635], ["O", 0.48, 0.5173, 0.7712], ["Sc", 0.14, 0.5132, 0.7132], ["Sc", 0.6781, 0.917, 0.5342], ["O", 0.3728, 0.3863, 0.4679], ["O", 0.4929, 0.5721, 0.5847], ["Sc", 0.4158, 0.8793, 0.916], ["Sc", 0.3977, 0.4547, 0.5439], ["O", 0.6374, 0.1177, 0.468], ["Sc", 0.1494, 0.4778, 0.6028], ["O", 0.4971, 0.7182, 0.6923], ["N", 0.7803, 0.2713, 0.5146], ["O", 0.8304, 0.3442, 0.6094], ["Sc", 0.4266, 0.2487, 0.6216], ["O", 0.2701, 0.3927, 0.7418], ["O", 0.3782, 0.8, 0.6057], ["O", 0.0493, 0.0196, 0.4935], ["O", 0.2946, 0.3504, 0.5892], ["O", 0.9064, 0.1892, 0.8255], ["Sc", 0.793, 0.8688, 0.9083], ["Sc", 0.7802, 0.5912, 0.8421], ["Sc", 0.6081, 0.6493, 0.5373], ["Sc", 0.9759, 0.0552, 0.7126], ["N", 0.9227, 0.6884, 0.7933], ["O", 0.3778, 0.3646, 0.984], ["O", 0.2549, 0.5772, 0.5607], ["O", 0.1229, 0.1116, 0.9783], ["Sc", 0.8968, 0.4848, 0.6511], ["Sc", 0.2076, 0.2023, 0.56], ["O", 0.5539, 0.2081, 0.9579], ["Sc", 0.2618, 0.7569, 0.558], ["N", 0.722, 0.7011, 0.7329]]}, "definitions": "The barrier for holes is the channel's valence edge less the insulator's, and that for electrons is the insulator's conduction edge less the channel's. By our own rule, the glass's valence edge passes over one filled level for every 20 anions, which in oxides usually puts it 0.2 to 0.7 eV under the highest, and with nitrogen can put it further. Its conduction edge passes over up to as many empty levels that are spread over fewer than ten atoms.", "run_times": ["r²SCAN and HSE06 on the channel's crystal in our DFT code (8 atoms): 26 s on 16 vCPUs (Intel Xeon).", "melt, quench and vibrations of the glass with PET-MAD, 6 runs (107 atoms): 2,250 to 2,379 s each on 4 vCPUs (AMD EPYC).", "r²SCAN relaxation of the glass in our DFT code, 6 runs (107 atoms): 133 to 619 s each on 16 vCPUs (AMD EPYC, Intel Xeon).", "levels of the glass in our DFT code, once with HSE06 and twice with dielectric-dependent PBE0, 6 runs (107 atoms): 190 to 621 s each on 16 vCPUs (AMD EPYC, Intel Xeon).", "melt and quench of the insulator on the channel with PET-MAD, 10 runs (222 atoms): 523 to 1,394 s each on 16 vCPUs (AMD EPYC, Intel Xeon).", "r²SCAN relaxation of the stack in our DFT code, 10 runs (222 atoms): 98 to 248 s each on 16 vCPUs (AMD EPYC, Intel Xeon)."]}